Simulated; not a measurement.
{"formula": "Na2IrH5", "space_group": "Pnma", "property": "spin–orbit splittings at the band edges", "method": {"name": "r²SCAN with spin–orbit coupling", "program": "dft", "known_error": "In our tests on 11 semiconductors with no atom heavier than tellurium, r²SCAN's split-off energies were typically 5% under the measured ones (in Carrier and Wei, arXiv:cond-mat/0403409), while its gaps are usually too narrow, and its spin splittings have had only one test against measurement (Sakano et al., arXiv:1205.3005)."}, "notes": ["The bands, and so the gap, were made self-consistent with spin–orbit coupling, with no atom moved.", "The crystal has an inversion, which with time reversal keeps every level twofold, so no band's spins are split.", "Coordinates of k are in the reciprocal axes of the conventional cell.", "The remaining notes are on the crystal's structure and ground state.", "The gap in r²SCAN is typically 20 to 30% too narrow, by our tests.", "With spin–orbit coupling a gap in r²SCAN is usually too narrow, so it needn't be nearer the real one than the gap without."], "caution": "Some of these results are doubtful; see the notes after them.", "values": {"r²SCAN_gap_without_the_coupling_eV": 3.05, "r²SCAN_gap_with_the_coupling_eV": 2.72, "valence_top_at": "Γ", "conduction_bottom_at": "near k = (0.31, 0.32, 0.15)", "valence_spin_splitting_meV": 0, "valence_spin_splitting_coefficient_α_eV_Å": 0, "conduction_spin_splitting_meV": 0, "conduction_spin_splitting_coefficient_α_eV_Å": 0}, "structure": {"cell": {"a": 6.53, "b": 4.958, "c": 10.05}, "sites": [["Na", "4c", 0.0187, 0.25, 0.2105], ["Na", "4c", 0.3338, 0.25, 0.9182], ["Ir", "4c", 0.3329, 0.25, 0.5599], ["H", "4a", 0, 0, 0], ["H", "4c", 0.2006, 0.25, 0.4141], ["H", "4c", 0.4601, 0.25, 0.7009], ["H", "8d", 0.1806, 0.0245, 0.6193]], "relaxed_in": "r²SCAN", "starting_structure": "a calculated one from the Alexandria database"}, "ground_state": {"method": "r²SCAN", "program": "dft", "energy_above_hull_meV_per_atom": 15, "magnetic_order": "none"}, "notes_on_the_results": {"notes": ["Without the coupling, the valence edge at Γ has three levels within 159 meV. With it, the second pair of levels there lies 80 meV lower than the first, and the third 592 meV lower. The closest fit to one threefold level has a split-off energy of 536 meV. That doesn't count as a value, since without the coupling another level lies only 38 meV beyond them, and may be among those pairs.", "Without the coupling, the conduction edge isn't a threefold level that lies clear of the other bands, so it gets no split-off energy."]}, "run_times": {"this_property": ["r²SCAN+SOC single point with band energies (32 atoms, 36 k-points, with a search for the band edges over many further k-points): 23 s on 16 vCPUs (Intel Xeon)."]}}